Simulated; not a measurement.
{"formula": "Sr2SiO4", "space_group": "P2_1/c", "property": "point defect", "of": {"defect": "O vacancy", "site": ["O", "4e", 0.155, 0.6773, 0.6411]}, "method": {"name": "HSE06 supercell at one k-point, with the atoms relaxed from where r²SCAN left them after a search in PBEsol, and corrected for its size, with r²SCAN's changes of energy in a larger supercell of 252 atoms", "program": "VASP 6.6.1, with our DFT code for the band gap and the permittivities, and pydefect 0.10.1 for the correction", "known_error": "Seven anion vacancies' levels were 0.5 eV from measured ones on average; those tests had no larger supercell and no relaxation in the hybrid."}, "notes": ["Only the nearest neighbours are listed, so longer bonds may be left out. An element's sites are numbered in the order in which the structure lists them.", "The remaining notes are on the crystal's structure and ground state.", "The gap in r²SCAN is typically 20 to 30% too narrow, by our tests."], "caution": "Some of these results are doubtful; see the notes after them.", "structure": {"cell": {"a": 5.672, "b": 7.089, "c": 11.007, "beta": 117.84}, "sites": [["Sr", "4e", 0.0296, 0.0004, 0.3026], ["Sr", "4e", 0.3135, 0.1579, 0.0767], ["Si", "4e", 0.3394, 0.7212, 0.0812], ["O", "4e", 0.155, 0.6773, 0.6411], ["O", "4e", 0.2428, 0.6817, 0.4291], ["O", "4e", 0.2908, 0.0042, 0.5699], ["O", "4e", 0.3459, 0.2307, 0.8222]], "relaxed_in": "r²SCAN", "starting_structure": "a calculated one from the Materials Project"}, "values": {"host_band_gap_eV": 6.34, "stable_charges": [2, 0], "further_charges_may_be_stable": true, "transition_levels": [{"charges": "+2/0", "above_valence_band_eV": 3.54, "below_conduction_band_eV": 2.8}]}, "ground_state": {"method": "r²SCAN", "program": "our DFT code", "energy_above_hull_meV_per_atom": 0, "magnetic_order": "none"}, "notes_on_the_results": {"notes": ["Charges from +2 to 0 were calculated, in a supercell of 112 atoms whose images lie 12.1 Å apart. There, at one mean-value k-point, away from Γ, VASP relaxed 17 defect structures with PBEsol, and then, with r²SCAN, the best at each charge that the defect held. A relaxation stops, often at its first step in the second functional, once it is predicted to gain under 4 meV more in the first or 8 meV in the second, and that gain is counted. One that runs out of steps may have up to 50 meV left. The size correction (after Kumagai and Oba) uses a static permittivity of 9.8 to 14.8 by axis. Each of three sites of O had its own search through the charges. The numbers here are for the site O1, on which the defect costs least in r²SCAN, to within 0.1 eV, in mid-gap. Of the four sites that O has, only three were calculated.", "VASP then relaxed the perfect cell and three of the defect's structures in HSE06, on the same lattice. The perfect cell's atoms moved by up to 0.02 Å, which gained 0.04 eV, and the defect's structures were given the same moves beforehand. The valence-band top is the perfect cell's highest level, moved by r²SCAN's step from its k-point to the true top, and the gap of 6.3 eV is HSE06's by our DFT code.", "With r²SCAN, VASP also relaxed the states that are stable or nearly so in a larger supercell, of 252 atoms whose images lie 15.3 Å apart, and corrected them likewise. That changed their energies by +0.09 eV at +2, −0.01 eV at +1 and 0.00 eV at 0. HSE06 wasn't run in that cell, and its energies at those charges are given the same changes.", "As the Fermi level rises through the gap, the defect's charge goes from +2 to 0. (+2/0) lies 3.54 eV above the valence-band top and 2.80 eV below the conduction-band bottom. It takes more than one electron at once (negative U), and there the charge +1 lies 0.42 eV higher. No negative state was found to be stable in the gap.", "Counting from the valence-band top, the study from r²SCAN's energies, in the same gap, has (+2/0) at 3.47 eV.", "At a charge of +2, one O atom nearby moves 1.0 Å towards the site, and then has 2 Si at 1.72 to 1.76 Å and 2 Sr at 2.59 Å, while one other O atom moves 0.7 Å towards the site. At a charge of 0, its nearest Si (at first 1.64 Å away) moves about 0.15 Å inwards.", "The defect's own relaxation in HSE06 gained 0.01 eV at +2, 0.02 eV at +1 and 0.01 eV at 0.", "The following capture's numbers are only for information, and aren't settled, since one of its two states isn't counted as stable. At a charge of +1 the defect can capture an electron from the conduction-band bottom, which frees 3.22 eV. The atoms then move, by 3.1 amu^½ Å in mass-weighted distance, and give 1.41 eV to phonons, so the emission peaks at 1.81 eV. Of that relaxation, 0.42 eV is the correction for the cell's size, mostly for the ions' polarisation beyond it. The motion and its forces are only those within the cell. By the forces that set off that motion, the phonons' mean energy is 64 meV, and so the Huang–Rhys factor is 22. That makes the band 0.71 eV wide at half its height in the cold, and 0.77 eV at 300 K. The two states' parabolas cross 0.58 eV up, which is the classical barrier to capture without light. Any error in HSE06's gap passes into these energies. This capture is at the level (+1/0), 3.12 eV above the valence-band top and 3.22 eV below the conduction-band bottom. That isn't among the levels above, since the state at a charge of +1 misses being stable by 0.42 eV where it comes nearest. In that state, with one unpaired electron and 84% of the atoms' spin on one Si and three O, its nearest Si (at first 1.64 Å away) moves about 0.05 Å outwards.", "No run was made at a negative charge, since the search stops where PBEsol shows no level of the defect's own for more electrons, so such a state isn't ruled out.", "The levels on the other sites are only for information, and are from r²SCAN's energies in the first supercell, counted from HSE06's valence-band top. On O4 it costs 0.66 eV more in mid-gap, and has (+2/0) at 3.16 eV. On O3 it costs 0.38 eV more in mid-gap, and has (+2/+1) at 2.39 eV; (+1/0) at 3.24 eV. Another site is within 0.1 eV of the cheapest somewhere in the gap, and its donor and deepest levels may differ from the reported site's by over 0.25 eV, so the real crystal may have both sites' levels.", "HSE06 often makes so wide a gap too narrow, by a few tenths of an eV or, in the widest, by over 2 eV, so levels may lie further from one edge or both than is given, and one just inside the true gap may be missed."]}, "run_times": {"this_property": ["Our DFT code, r²SCAN single point (28 atoms, 24 k-points): 17 s on 4 vCPUs (AMD EPYC).", "Our DFT code, HSE06 single point with band energies (28 atoms, 18 k-points, bands at 6 k-points): 2.5 min on 16 vCPUs (AMD EPYC).", "Our DFT code, r²SCAN single point with band energies (28 atoms, 48 k-points, bands at 4 k-points): 12 s on 16 vCPUs (AMD EPYC).", "Our DFT code, r²SCAN DFPT Γ-point phonons, permittivity and Born charges with their ground state (28 atoms, 24 k-points, further k-points of its own for the field's response): 69 s on 16 vCPUs (AMD EPYC).", "pydefect, finite-size charge corrections, 23 runs: 2 to 4 s each on 4 vCPUs, summing to 62 s.", "Its runs, timed or not, include those on the perfect crystal, and the semilocal search for the defect's structures."]}}